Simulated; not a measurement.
{"formula": "CrNbSe4", "space_group": "P-6m2", "property": "Bader charges", "method": {"name": "r²SCAN+rVV10, with Bader's analysis of the density", "program": "our DFT code", "known_error": "In our tests on over 100 crystals, our DFT code's and VASP's mean charges of an element differed by 0.01 e in the median, and by about 0.3 e at most, in perchlorates, where our DFT code's match a calculation with all the electrons."}, "notes": ["Sites are numbered by element in the order of the structure's list, and are given only where an element's atoms differ by 0.05 e or more.", "A Bader charge is not an oxidation state: in a salt it's usually smaller, and in an alloy it also counts how the atoms share the space.", "Our own script averages the atoms' charges, and gives any maximum of the density on a bond between two like atoms of a non-metal or metalloid to those atoms.", "Electrons between the atoms, as in an electride, count as an atom's unless the density has a maximum there.", "The remaining notes are on the crystal's structure and ground state.", "Without a U, r²SCAN+rVV10 can turn an insulating sulfide or selenide with moments into a metal, as r²SCAN did GaV₄S₈ in our tests, though most such metals had no gap in HSE06 either.", "r²SCAN+rVV10 can give a metal moments that are too large, or that the real one lacks, and can choose the wrong order."], "caution": "The crystal's structure or ground state is in some doubt; see the notes after the results.", "values": {"mean_charges_e": {"Cr": 1.17, "Nb": 1.51, "Se": -0.67}, "charges_of_unlike_sites_e": {"Se1": -0.76, "Se2": -0.58}, "mean_basin_volumes_Å3": {"Cr": 10.5, "Nb": 13.7, "Se": 26.3}}, "structure": {"cell": {"a": 3.419, "c": 12.787}, "sites": [["Cr", "1a", 0, 0, 0], ["Nb", "1d", "1/3", "2/3", 0.5], ["Se", "2g", 0, 0, 0.3682], ["Se", "2h", "1/3", "2/3", 0.12]], "relaxed_in": "r²SCAN+rVV10", "starting_structure": "a calculated one from the Open Quantum Materials Database"}, "ground_state": {"method": "r²SCAN+rVV10", "program": "our DFT code", "energy_above_hull_meV_per_atom": 112, "magnetic_order": "antiferromagnetic"}, "notes_on_the_results": {"notes": ["The remaining notes are on the crystal's structure and ground state.", "In its magnetic order, a distortion shifts atoms by up to 0.03 Å, which is averaged out in the structure that is given."]}, "run_times": {"this_property": ["Our DFT code, r²SCAN+rVV10 single point with Bader charges (24 atoms, 400 k-points, spin-polarised): 18 min on 16 vCPUs (AMD EPYC)."]}}